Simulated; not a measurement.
{"formula": "Er3Al5O12", "space_group": "Ia-3d", "property": "relaxed structure and ground state", "method": {"name": "r²SCAN+rVV10", "program": "our DFT code", "in_general": "The crystal is relaxed with density functional theory in our DFT code, a plane-wave PAW code, using r²SCAN+rVV10, with spin. That is r²SCAN, a meta-GGA functional, with the nonlocal rVV10 term for dispersion forces. DFT starts from a learned potential's guess (PET-MAD or PET-OMat) where that lies near the starting structure, and from the starting structure too where the guess goes far. A few collinear magnetic orders are tried wherever a moment survives, and the relaxation keeps the starting symmetry unless such an order lowers it. All this is at 0 K, for perfectly ordered crystals, without zero-point energy, spin–orbit coupling or a Hubbard U.", "caveats": ["Holding 4f in the core leaves false steps in formation energy. Beyond La's own error against measurement, our sesquioxides in plain r²SCAN are bound too weakly by 0.4 eV for each Pr, 0.25 for Nd and 0.1 for Sm, and too strongly by up to 0.1 for Tb to Er and 0.2 for Tm.", "The steps are smaller in alloys. The energy above competing phases mostly cancels these steps. A frozen 4f shell overstates the lanthanides' contraction. In our r²SCAN tests against measured cells, insulators' volumes were typically 2% too large with Pr or Nd and 1 to 2% too small with Dy to Tm, against 0.5% too large with Y, La or Lu.", "Our PAW files hold the 4f electrons of Er in the core, as those of a trivalent ion, so its 4f moments and levels are left out unless a method treats that shell by name."]}, "notes": ["Er is calculated as trivalent, with its 4f electrons held in the core, so their moment and levels are left out. Its PAW file is pslibrary's, regenerated by Quantum ESPRESSO 7.5's atomic code with an added f projector that was set by agreement with VASP.", "Holding 4f in the core leaves false steps in formation energy. Beyond La's own error against measurement, our sesquioxides in plain r²SCAN are bound too weakly by 0.4 eV for each Pr, 0.25 for Nd and 0.1 for Sm, and too strongly by up to 0.1 for Tb to Er and 0.2 for Tm. Gd's and Lu's, with 4f in the valence, are 0.15 and 0.2 too weak on that scale. The steps are smaller in alloys. The energy above competing phases mostly cancels these steps. A frozen 4f shell overstates the lanthanides' contraction. In our r²SCAN tests against measured cells, insulators' volumes were typically 2% too large with Pr or Nd and 1 to 2% too small with Dy to Tm, against 0.5% too large with Y, La or Lu."], "values": {"volume_Å3_per_atom": 10.54, "density_g_per_cm3": 6.53, "band_gap_eV": 5.29, "least_direct_gap_eV": 5.29, "magnetic_order_without_4f_moments": "none"}, "structure": {"cell": {"a": 11.904}, "sites": [["Er", "24c", 0.125, 0, 0.25], ["Al", "16a", 0, 0, 0], ["Al", "24d", 0.375, 0, 0.25], ["O", "96h", 0.0301, 0.0521, 0.6492]], "relaxed_in": "r²SCAN+rVV10", "starting_structure": "a measured one from the Crystallography Open Database", "before_relaxation": {"space_group": "Ia-3d", "cell": {"a": 11.983}, "sites": [["Er", "24c", 0.125, 0, 0.25], ["Al", "16a", 0, 0, 0], ["Al", "24d", 0.375, 0, 0.25], ["O", "96h", 0.0303, 0.051, 0.649]]}}, "measured": ["Measured at 295 K: a = 11.983 Å (Dobrzycki et al., Inorganic Chemistry, 2004; COD 4312132). The relaxed volume is 2.0% smaller. In the measured cell, the relaxed fractional coordinates put every atom within 0.02 Å of its measured place."], "notes_on_the_results": {"notes": ["Relaxed Er₃Al₅O₁₂: space group Ia-3d, 80 atoms in the primitive cell, 10.54 Å³ per atom, 6.53 g/cm³", "Neighbours: Er has 8 O (4 at 2.29 and 4 at 2.40 Å). Al1 has 6 O at 1.92 Å [AlO₆ octahedron, angles 86 to 94°]. Al2 has 4 O at 1.76 Å [AlO₄ tetrahedron, angles 100 to 114°]. O has 2 Al at 1.76 and 1.92 Å (130° apart) and 2 Er at 2.29 and 2.40 Å. The shortest Er–Al distance is 2.98 Å, Al–Al 3.33 Å and Er–Er 3.64 Å.", "Formation energy: −3.675 eV per atom, from hcp Er (space group P6_3/mmc; taken without spin, though weak 5d moments would lower it by about 20 meV per atom), fcc Al (space group Fm-3m) and O₂ molecules.", "Magnetism: no moments survive from a start with parallel spins. Er's 4f moment is left out, since its 4f electrons are held in the core.", "Band gap (r²SCAN+rVV10): 5.29 eV, direct, at Γ."]}, "run_times": {"this_calculation": ["The learned potential PET-OMat, first guess at the structure, which DFT may not use (80 atoms): 11 s on 4 vCPUs (Intel Xeon).", "Our DFT code, r²SCAN+rVV10 single point, 2 runs (80 atoms): 18 s (3×3×3 k-mesh, spin-polarised) and 18 s (4×4×4 k-mesh) on 16 vCPUs (Intel Xeon).", "Our DFT code, r²SCAN+rVV10 relaxation (80 atoms, 3×3×3 k-mesh, 5 steps): 13 s on 16 vCPUs (Intel Xeon).", "Our DFT code, r²SCAN+rVV10 single point with band energies, 3 runs (80 atoms, 3×3×3 k-mesh): from 10 s to 19 s (both of those: bands at 8 k-points) on 16 vCPUs, summing to 42 s.", "Together these used 25 vCPU-minutes."]}}